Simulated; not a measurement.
{"formula": "HfVGa", "space_group": "I4/mmm", "property": "Bader charges", "method": {"name": "r²SCAN, with Bader's analysis of the density", "program": "our DFT code", "known_error": "In our tests on over 100 crystals, our DFT code's and VASP's mean charges of an element differed by 0.01 e in the median, and by about 0.3 e at most, in perchlorates, where our DFT code's match a calculation with all the electrons."}, "notes": ["A Bader charge is not an oxidation state: in a salt it's usually smaller, and in an alloy it also counts how the atoms share the space.", "Our own script averages the atoms' charges, and gives any maximum of the density on a bond between two like atoms of a non-metal or metalloid to those atoms.", "Electrons between the atoms, as in an electride, count as an atom's unless the density has a maximum there.", "The values leave out spin–orbit coupling."], "caution": "The crystal's structure or ground state is in some doubt; see the notes after the results.", "structure": {"cell": {"a": 3.756, "c": 14.516}, "sites": [["Hf", "4e", 0, 0, 0.1766], ["V", "4c", 0, 0.5, 0], ["Ga", "4e", 0, 0, 0.3705]], "relaxed_in": "r²SCAN", "starting_structure": "a calculated one, made by putting other elements into a structure from the Materials Project or the Crystallography Open Database and relaxing it with the learned potential PET-OMat"}, "values": {"mean_charges_e": {"Hf": 1.31, "V": 0.39, "Ga": -1.7}, "mean_basin_volumes_Å3": {"Hf": 16.1, "V": 13.7, "Ga": 21.4}}, "ground_state": {"method": "r²SCAN", "program": "our DFT code", "energy_above_hull_meV_per_atom": 17, "magnetic_order": "antiferromagnetic"}, "notes_on_the_results": {"notes": ["The remaining notes are on the crystal's structure and ground state.", "Only some starts reach its moments, and DFT often gives such a metal moments that the real one lacks, so this one's may not be real.", "In its magnetic order, a distortion strains the crystal by up to 0.6%, which is averaged out in the structure that is given."]}, "run_times": {"this_property": ["Our DFT code, r²SCAN single point with Bader charges (12 atoms, 512 k-points, spin-polarised): 4.5 min on 16 vCPUs (AMD EPYC)."]}}